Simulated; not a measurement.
{"formula": "Rb2VCl4", "space_group": "I4/mmm", "property": "Bader charges", "method": {"name": "r²SCAN+U+rVV10 (U = 1 eV on V), with Bader's analysis of the density", "program": "our DFT code", "known_error": "In our tests on over 100 crystals, our DFT code's and VASP's mean charges of an element differed by 0.01 e in the median, and by about 0.3 e at most, in perchlorates, where our DFT code's match a calculation with all the electrons."}, "notes": ["A Bader charge is not an oxidation state: in a salt it's usually smaller, and in an alloy it also counts how the atoms share the space.", "Our own script averages the atoms' charges, and gives any maximum of the density on a bond between two like atoms of a non-metal or metalloid to those atoms.", "The remaining notes are on the crystal's structure and ground state.", "In our tests on five chlorides and bromides, the gap in r²SCAN with a U was up to 1.5 eV too narrow.", "r²SCAN+U+rVV10 can choose the wrong magnetic order, or give one to a crystal that really has none."], "values": {"mean_charges_e": {"Rb": 0.87, "V": 1.45, "Cl": -0.8}, "mean_basin_volumes_Å3": {"Rb": 27.8, "V": 11.1, "Cl": 31.3}}, "structure": {"cell": {"a": 4.943, "c": 16.064}, "sites": [["Rb", "4e", 0, 0, 0.3575], ["V", "2a", 0, 0, 0], ["Cl", "4c", 0, 0.5, 0], ["Cl", "4e", 0, 0, 0.1563]], "relaxed_in": "r²SCAN+U+rVV10 (U = 1 eV on V)", "starting_structure": "a calculated one from the Alexandria database"}, "ground_state": {"method": "r²SCAN+U+rVV10", "program": "our DFT code", "energy_above_hull_meV_per_atom": 9, "magnetic_order": "antiferromagnetic"}, "notes_on_the_results": {"notes": ["The basins leave out 2% of the cell, where the density is under 0.001 electrons per bohr³."]}, "run_times": {"this_property": ["Our DFT code, r²SCAN+U+rVV10 single point with Bader charges (14 atoms, 120 k-points, spin-polarised): 29 s on 16 vCPUs (Intel Xeon)."]}}